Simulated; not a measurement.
{"formula": "Cu2HgSnTe3S", "space_group": "Cm", "property": "phonon spectrum", "method": {"name": "harmonic phonons by finite displacements in r²SCAN+rVV10", "program": "The DFT code for the forces and phonopy 4.13 for the dynamical matrices, with our own scripts for the force constants, their interpolation and the sums", "known_error": "In our tests on crystals that r²SCAN makes metals without moments, the entropy at 298 K was typically 2% from the measured one and at worst 13% too low (13 crystals), the highest optical frequency at Γ, without any longitudinal shift, typically 4% and at worst 14% (14), and the zone's boundary wasn't tested. Those tests had phonopy's usual interpolation, and not this one, which hasn't been tested against measurement. It's least sure for the softest sound waves, which it can make too stiff or too soft, and so for the displacements, above all in layers, chains or molecules."}, "notes": ["The force constants are from frozen waves at 6 distinct wavevectors, on a superlattice that is at least 12 Å across.", "The electrons are smeared by 0.15 eV, which weakens any anomaly that comes from the Fermi surface.", "The sums over the modes are given whether or not the crystal survives to each temperature, and leave out anharmonicity, thermal expansion and the electrons' part.", "The k-points can move a metal's low modes far: in our tests a denser mesh raised one by half in one metal, and made a large imaginary one real in another.", "An instability that the Fermi surface causes between the calculated wavevectors could be missed, as could a weak one to a uniform strain.", "The Debye temperature is that of a Debye spectrum with the same mean frequency, and can lie far from the usual one, which rests on the sound waves.", "Wavevectors q are in the reciprocal axes of the conventional cell. After ≡ comes the shortest equivalent one.", "The values leave out spin–orbit coupling.", "The remaining notes are on the crystal's structure and ground state.", "r²SCAN+rVV10 puts Cu's and Ag's filled d levels too high, so such a compound's gap is typically 0.6 to 1.1 eV too narrow, and can close."], "caution": "Some of these results are doubtful; see the notes after them.", "values": {"has_imaginary_modes": false, "highest_frequency_cm-1": 302, "optical_frequencies_at_gamma_cm-1": [34, 37, 49, 62, 67, 68, 115, 116, 126, 140, 141, 150, 151, 151, 154, 168, 181, 187, 242, 273, 296], "frequencies_at_zone_boundary_cm-1": {"q = (0, 0, 1/2)": [24, 28, 35, 42, 44, 55, 58, 60, 84, 100, 118, 121, 135, 138, 148, 155, 156, 160, 169, 183, 190, 243, 277, 302], "q = (1, 0, 0) ≡ (0, 1, 0)": [28, 31, 33, 37, 42, 47, 61, 62, 104, 104, 117, 126, 133, 133, 141, 153, 158, 164, 168, 181, 189, 243, 276, 297], "q = (1, 0, 1/2)": [28, 31, 32, 35, 42, 47, 53, 65, 98, 110, 116, 122, 133, 134, 146, 154, 156, 161, 168, 183, 188, 243, 279, 300], "q = (1/2, 1/2, 1/2)": [34, 35, 39, 48, 55, 61, 63, 68, 94, 98, 113, 121, 129, 138, 140, 142, 157, 168, 169, 185, 186, 246, 280, 302], "q = (1/2, 1/2, 0)": [34, 36, 38, 46, 57, 59, 66, 70, 89, 97, 114, 120, 130, 137, 143, 146, 156, 167, 168, 186, 186, 247, 278, 298]}, "dispersion_cm-1": {"(ζ, 0, 0)": {"ζ = 0": [0, 0, 0, 34, 37, 49, 62, 67, 68, 115, 116, 126, 140, 141, 150, 151, 151, 154, 168, 181, 187, 242, 273, 296], "ζ = 1/4*": [18, 21, 34, 38, 44, 50, 59, 68, 68, 114, 116, 124, 140, 140, 144, 148, 152, 162, 168, 182, 188, 243, 275, 297], "ζ = 1/2*": [27, 32, 37, 41, 52, 54, 65, 65, 79, 110, 114, 123, 137, 138, 142, 147, 156, 167, 168, 183, 189, 245, 277, 298], "ζ = 3/4*": [29, 33, 36, 41, 46, 52, 60, 60, 99, 106, 115, 124, 134, 135, 142, 147, 160, 165, 169, 182, 188, 244, 277, 297], "ζ = 1": [28, 31, 33, 37, 42, 47, 61, 62, 104, 104, 117, 126, 133, 133, 141, 153, 158, 164, 168, 181, 189, 243, 276, 297]}, "(0, ζ, 0)": {"ζ = 0": [0, 0, 0, 34, 37, 49, 62, 67, 68, 115, 116, 126, 140, 141, 150, 151, 151, 154, 168, 181, 187, 242, 273, 296], "ζ = 1/4*": [15, 18, 31, 35, 45, 50, 60, 66, 73, 111, 117, 125, 136, 140, 148, 149, 155, 156, 168, 183, 187, 243, 275, 297], "ζ = 1/2*": [26, 33, 35, 38, 51, 55, 62, 69, 81, 104, 119, 123, 131, 139, 144, 150, 157, 160, 169, 184, 186, 244, 276, 297], "ζ = 3/4*": [31, 34, 35, 36, 49, 51, 59, 64, 98, 103, 116, 125, 131, 137, 142, 152, 158, 163, 168, 182, 188, 244, 276, 297], "ζ = 1": [28, 31, 33, 37, 42, 47, 61, 62, 104, 104, 117, 126, 133, 133, 141, 153, 158, 164, 168, 181, 189, 243, 276, 297]}, "(0, 0, ζ)": {"ζ = 0": [0, 0, 0, 34, 37, 49, 62, 67, 68, 115, 116, 126, 140, 141, 150, 151, 151, 154, 168, 181, 187, 242, 273, 296], "ζ = 1/8*": [12, 13, 24, 35, 38, 48, 61, 66, 67, 115, 116, 125, 139, 140, 147, 152, 154, 155, 168, 181, 188, 242, 274, 297], "ζ = 1/4*": [20, 22, 36, 40, 40, 52, 58, 63, 66, 114, 117, 123, 136, 139, 146, 154, 155, 158, 169, 182, 188, 243, 276, 299], "ζ = 3/8*": [24, 27, 36, 41, 43, 56, 60, 60, 73, 108, 118, 121, 135, 139, 147, 155, 156, 160, 169, 183, 189, 243, 277, 301], "ζ = 1/2": [24, 28, 35, 42, 44, 55, 58, 60, 84, 100, 118, 121, 135, 138, 148, 155, 156, 160, 169, 183, 190, 243, 277, 302]}}, "density_of_states": {"bin_width_cm-1": 20, "percent_of_modes": [0, 13, 13, 8, 3, 9, 12, 13, 8, 8, 0, 0, 4, 4, 3, 1]}, "mean_frequency_cm-1": 127, "mean_frequency_by_element_cm-1": {"Cu": 119, "Hg": 60, "Sn": 129, "Te": 114, "S": 246}, "debye_temperature_of_the_mean_frequency_K": 243, "widest_gap_cm-1": 52, "branch_groups": [{"branches": 19, "range_cm-1": [0, 170], "kinetic_energy_percent": {"Te": 43, "Cu": 30, "Hg": 16}}, {"branches": 2, "range_cm-1": [181, 190], "kinetic_energy_percent": {"Sn": 53, "Te": 44}}, {"branches": 1, "range_cm-1": [242, 247], "kinetic_energy_percent": {"S": 88}}, {"branches": 1, "range_cm-1": [273, 280], "kinetic_energy_percent": {"S": 83, "Cu": 16}}, {"branches": 1, "range_cm-1": [296, 302], "kinetic_energy_percent": {"S": 84, "Sn": 15}}], "zero_point_energy_meV_per_atom": 23.6, "vibrational_free_energy_meV_per_atom": {"50 K": 22, "100 K": 15, "200 K": -13, "298 K": -52, "600 K": -216, "1000 K": -492}, "vibrational_entropy_J_per_K_mol_atoms": {"50 K": 8.4, "100 K": 18.9, "200 K": 33.5, "298 K": 42.8, "600 K": 59.9, "1000 K": 72.6}, "isochoric_heat_capacity_J_per_K_mol_atoms": {"50 K": 11.4, "100 K": 18.6, "200 K": 22.9, "298 K": 23.9, "600 K": 24.7, "1000 K": 24.9}, "isochoric_specific_heat_at_298_K_J_per_g_K": 0.222, "mean_on_site_force_constant_N_per_m": {"Cu": 64, "Hg": 63, "Sn": 151, "Te": 117, "S": 124}, "rms_displacement_along_one_axis_at_298_K_Å": {"Cu": 0.14, "Hg": 0.155, "Sn": 0.111, "Te": 0.114, "S": 0.114}, "rms_displacement_along_one_axis_at_0_K_Å": {"Cu": 0.054, "Hg": 0.045, "Sn": 0.04, "Te": 0.04, "S": 0.053}, "rms_displacement_by_axis_at_298_K_Å": {"Cu": {"a": 0.139, "b": 0.139, "c": 0.142}, "Hg": {"a": 0.166, "b": 0.153, "c": 0.149}, "Sn": {"a": 0.114, "b": 0.113, "c": 0.106}, "Te": {"a": 0.117, "b": 0.114, "c": 0.115}, "S": {"a": 0.113, "b": 0.116, "c": 0.107}}}, "structure": {"cell": {"a": 8.547, "b": 8.579, "c": 7.306, "beta": 125.2}, "sites": [["Cu", "4b", 0, 0.2237, 0], ["Hg", "2a", 0.4779, 0, 0.4662], ["Sn", "2a", 0.0054, 0, 0.4664], ["Te", "2a", 0.6053, 0, 0.1852], ["Te", "4b", 0.1349, 0.2475, 0.765], ["S", "2a", 0.1013, 0, 0.203]], "relaxed_in": "r²SCAN+rVV10", "starting_structure": "a calculated one from the Open Quantum Materials Database"}, "ground_state": {"method": "r²SCAN+rVV10", "program": "dft", "energy_above_hull_meV_per_atom": 35, "magnetic_order": "none"}, "notes_on_the_results": {"notes": ["For the interpolation, each force constant is shared among its pair's periodic images, with weights that fall as the seventh power of their distance, and the shares are then adjusted to meet Born and Huang's conditions of rotational invariance and zero stress. That leaves the modes at the superlattice's own wavevectors as they were calculated.", "The zone's boundary is listed only where a wave doubles the cell. The softest mode there has 56% of its kinetic energy on Hg, 26% on Te and 12% on Cu, and moves the atoms mostly along a. Hg moves furthest.", "It's calculated as a metal, without LO–TO splitting, so if the real crystal has a gap, the top of each band of modes may be too low.", "The dispersion's lines are in the reciprocal axes of the conventional cell, and run from Γ up to the wave that doubles the primitive cell. A point with * is interpolated, which is least sure for the lowest branches, and can make a real mode imaginary, or an imaginary one real."]}, "run_times": {"this_property": ["r²SCAN+rVV10 single point, 121 runs: from 23 s (8 atoms, 480 k-points) to 1.8 min (16 atoms, 240 k-points) on 16 vCPUs, summing to 2.1 h.", "phonopy, phonon spectrum and thermal properties from given force constants (8 atoms): 2 s on 4 vCPUs (AMD EPYC).", "phonopy, phonon spectrum and thermal properties from given force constants (8 atoms): 2 s on 1 vCPU (Intel Xeon).", "phonopy, phonon density of states from given force constants (8 atoms): 1 s on 1 vCPU (Intel Xeon).", "phonopy, phonon dispersion from given force constants (8 atoms): 1 s on 1 vCPU (Intel Xeon).", "Together these used 33 vCPU-hours."]}}